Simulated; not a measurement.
{"formula": "Y5ZnBi2", "space_group": "Pnma", "property": "relaxed structure and formation energy", "method": {"name": "r²SCAN+rVV10", "program": "our DFT code", "known_error": "On compounds with a large volume per atom in our tests, it missed measured formation enthalpies by 0.06 eV per atom and volumes by 1.7% on average. Its competing phases and elements may have used any of our builds. Put on one zero, their energies agreed within 0.13 meV per atom in nine of ten, but about one magnetic run in fifty ended in another state."}, "notes": ["A learned potential took the relaxation's first steps, and DFT finished it. No distortion of lower symmetry was looked for, except any that an order of spins or orbitals brings, so the crystal may be unstable against one.", "The values with spin–orbit coupling rest on a further run, with no atom moved and the spins started along c. All the others leave it out. In our tests on six compounds, our DFT code and VASP differed by 0.01 eV per atom on average in the coupling's effect on the formation energy.", "The hull is built from a list of measured and predicted phases of these elements, in the same method. Most of those were relaxed by a learned potential and then loosely by DFT, which in a few left the potential's cell as it was.", "In our tests the cohesive energies of 22 transition metals missed by 0.4 eV per atom on average, and a compound carries its elements' errors in proportion.", "Without spin–orbit coupling, which lowers free atoms of Tl, Pb, Bi and Po, the cohesive energy is too high.", "The states at the Fermi level are averaged over about 0.1 eV.", "A label such as Y1 counts that element's sites, in the structure's order.", "The formation energy is relative to hcp Y (ferromagnetic in r²SCAN+rVV10, unlike the real metal; the moments lower that metal by about 40 meV per Y atom), hcp Zn and rhombohedral Bi.", "Our list of phases has no other structure of this formula, so none was compared.", "r²SCAN+rVV10 can give a metal moments that are too large, or that the real one lacks, and can choose the wrong order."], "caution": "Some of these results are doubtful; see the notes after them.", "values": {"formation_energy_eV_per_atom": -0.704, "energy_above_hull_meV_per_atom": 0, "cohesive_energy_eV_per_atom": 4.27, "band_gap_eV": 0.0, "states_at_fermi_level_per_eV_per_atom": 0.42, "unenhanced_sommerfeld_coefficient_mJ_per_K2_per_mol_of_atoms": 1.0, "density_g_per_cm3": 6.84, "volume_Å3_per_atom": 28.17, "magnetic_order": "ferromagnetic", "kind_of_order_is_decided_in_this_method": false, "net_moment_μB_per_formula_unit": 1.0, "formation_energy_with_spin_orbit_eV_per_atom": -0.685, "band_gap_with_spin_orbit_eV": 0.0, "states_at_fermi_level_with_spin_orbit_per_eV_per_atom": 0.44, "dimensions_of_bonding": 3, "is_polar": false, "nearest_neighbours_Å": {"Y–Zn": 2.87, "Y–Bi": 3.17}, "neighbours": {"Y1": "1 Zn at 3.00 Å, 4 Bi (2 at 3.17 and 2 at 3.18 Å) and 7 Y at 3.52 to 3.89 Å", "Y2": "2 Zn at 2.90 and 3.77 Å, 4 Bi (2 at 3.22 and 2 at 3.25 Å) and 2 Y at 3.52 and 3.63 Å", "Y3": "1 Zn at 2.87 Å, 4 Bi (2 at 3.27 and 2 at 3.28 Å) and 9 Y at 3.68 to 4.12 Å", "Y4": "2 Zn at 2.89 and 3.07 Å, 3 Bi (1 at 3.32, 1 at 3.41 and 1 at 3.56 Å) and 7 Y at 3.45 to 3.81 Å", "Zn": "8 Y (7 at 2.87 to 3.07 and 1 at 3.77 Å) [distorted triangular dodecahedron]", "Bi": "9 Y at 3.17 to 3.56 Å"}, "lowest_mixture_of_other_formulas": [{"formula": "Y5Bi3", "space_group": "Pnma", "share_of_atoms": 0.5, "formation_energy_eV_per_atom": -0.889, "structure_is_from": "the Materials Project"}, {"formula": "Y5Zn2Bi", "space_group": "I4/mcm", "share_of_atoms": 0.5, "formation_energy_eV_per_atom": -0.514, "structure_is_from": "Alexandria"}], "energy_above_that_mixture_meV_per_atom": -3}, "structure": {"cell": {"a": 12.114, "b": 9.205, "c": 8.085}, "sites": [["Y", "4c", 0.0004, 0.25, 0.0382], ["Y", "4c", 0.2129, 0.25, 0.3346], ["Y", "4c", 0.2989, 0.25, 0.8605], ["Y", "8d", 0.0652, 0.0482, 0.6814], ["Zn", "4c", 0.4786, 0.25, 0.0923], ["Bi", "8d", 0.1735, 0.5072, 0.0659]], "relaxed_in": "r²SCAN+rVV10", "before_relaxation": {"source": "a guess, made by putting other elements into another crystal's structure, and relaxing or resizing it with learned potentials", "space_group": "Pnma", "cell": {"a": 12.09, "b": 9.201, "c": 8.161}, "sites": [["Y", "4c", 0.0014, 0.25, 0.0329], ["Y", "4c", 0.2183, 0.25, 0.3311], ["Y", "4c", 0.2981, 0.25, 0.8574], ["Y", "8d", 0.0647, 0.0526, 0.68], ["Zn", "4c", 0.4788, 0.25, 0.0968], ["Bi", "8d", 0.1745, 0.5064, 0.0657]]}}, "notes_on_the_results": {"notes": ["A rougher run with slight opposed spins ended close enough in energy to parallel spins that those may not be the lowest, so the kind of order isn't decided.", "The relaxed crystal is itself among the listed phases, one built by analogy with a form of Y₅IrBi₂."]}, "run_times": {"relaxation_and_ground_state": ["The learned potential PET-MAD, first guess at the structure, which DFT may not use (32 atoms): 15 s on 4 vCPUs (AMD EPYC).", "Our DFT code, r²SCAN+rVV10 single point, 15 runs: from 12 s (32 atoms, 36 k-points, light settings) to 4.6 min (64 atoms, 24 k-points, spin-polarised, light settings) on 16 vCPUs (Intel Xeon), summing to 21 min.", "Our DFT code, r²SCAN+rVV10 relaxation, 2 runs (32 atoms, 54 k-points): 46 s (5 steps) and 4.0 min (spin-polarised, 6 steps) on 16 vCPUs (Intel Xeon).", "Our DFT code, r²SCAN+rVV10 single point with band energies (32 atoms, 96 k-points, bands at 72 k-points, spin-polarised): 4.7 min on 16 vCPUs (Intel Xeon).", "Our DFT code, r²SCAN+rVV10 single point with density of states (32 atoms, 24 k-points, 192-point k-mesh for the density of states, spin-polarised): 2.9 min on 16 vCPUs (Intel Xeon).", "Our DFT code, r²SCAN+rVV10+SOC single point with density of states (32 atoms, 24 k-points, 192-point k-mesh for the density of states): 12 min on 16 vCPUs (Intel Xeon).", "Together these used 12 vCPU-hours."]}}